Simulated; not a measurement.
{"formula": "Cu3Si", "space_group": "I4/mmm", "property": "surface energy and work function", "of": {"face": "(1 1 4)", "termination": "Cu3Si, with Cu3Si at 2.08 Å beneath it as cut"}, "method": {"name": "r²SCAN on a slab", "program": "dft", "known_error": "In our r²SCAN tests, work functions were 0.2 eV too low on average and up to 0.7 (37 faces of 16 crystals), and five elements' mean surface energies within 21% of measurement; compounds' are untested."}, "notes": ["The surface stress is rough: in our test on one face of a metal, it went from 0.8 to 1.9 N/m with the mesh and the thickness.", "The cut breaks 26.8 Cu–Cu (2.52 to 2.56 Å) and 26.8 Cu–Si (2.52 to 2.56 Å) bonds per nm², for the two new faces together.", "The slab is bare and stoichiometric. A learned potential (PET-OMat) chose its cut and starting positions, from which r²SCAN relaxed it. A reconstruction may have been missed, and no other thickness was tried."], "caution": "The crystal's structure or ground state is in some doubt; see the notes after the results.", "structure": {"cell": {"a": 3.599, "c": 14.343}, "sites": [["Cu", "4c", 0, 0.5, 0], ["Cu", "4d", 0, 0.5, 0.25], ["Cu", "4e", 0, 0, 0.1235], ["Si", "4e", 0, 0, 0.3733]], "relaxed_in": "r²SCAN", "starting_structure": "a calculated one from the Alexandria database", "slab": {"atoms": 40, "thickness_A": 10.4, "surface_cell": {"a": 5.09, "b": 9.15, "gamma": 73.9}}}, "values": {"surface_energy_J_per_m2": 1.16, "work_function_eV": 4.88, "tensile_surface_stress_averaged_over_directions_N_per_m": 3.6, "outer_atoms_move_out_from_slab_middle_A": {"Si": 0.05, "Cu": 0.0}}, "ground_state": {"method": "r²SCAN", "program": "dft", "energy_above_hull_meV_per_atom": 36, "magnetic_order": "none"}, "notes_on_the_results": {"notes": ["The remaining notes are on the crystal's structure and ground state.", "Another structure of this formula, one built by analogy in space group Pmmn, lies 24 meV per atom below the crystal."]}, "run_times": {"this_property": ["The learned potential PET-OMat, first guess at the structure, which DFT may not use (8 atoms): 12 s on 4 vCPUs (AMD EPYC).", "The learned potential PET-OMat, screening and relaxations of candidate slabs, 3 runs (at most 112 atoms): from 30 s (1 face) to 5.1 min (14 faces) on 16 vCPUs (AMD EPYC), summing to 6.9 min.", "r²SCAN relaxation in a fixed cell, 6 runs (cell with vacuum): from 13 s (16 atoms, 121 k-points, 4 steps) to 96 s (48 atoms, 30 k-points, 5 steps) on 16 vCPUs (AMD EPYC), summing to 4.9 min.", "r²SCAN single point, 6 runs: from 43 s (8 atoms, 2,112 k-points) to 2.1 min (48 atoms, 64 k-points, cell with vacuum) on 16 vCPUs (AMD EPYC), summing to 7.8 min.", "r²SCAN single point, 4 runs: from 53 s (16 atoms, 256 k-points, cell with vacuum) to 1.9 min (8 atoms, 2,432 k-points) on 4 vCPUs (AMD EPYC), summing to 5.0 min.", "Together these used 5.6 vCPU-hours.", "These runs were for 6 cuts of its faces together."]}}